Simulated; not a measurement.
{"formula": "ZnBe3Te4", "space_group": "P-43m", "property": "doping limits", "method": {"name": "r²SCAN supercells of the charged native defects, at one k-point, corrected for their size, and set against HSE06's band edges", "program": "VASP 6.6.1, with our DFT code for the band edges and the permittivity, and pydefect 0.10.1 for the correction", "known_error": "Where two crystals' limits differed by 0.75 eV or more, the one with the lower value had reached the higher measured carrier density in 26 of 26 p-type pairs, mostly against three oxides, and 36 of 47 n-type ones, and in wide gaps the limits can be too hopeful by 0.7 eV or more."}, "notes": ["The limits are from vacancies of Zn, Be and Te; interstitial Zn, Be and Te; the antisites Te on Zn, Te on Be, Zn on Te and Be on Te. Net charges are in brackets, with any spin. With its electrons paired, each is taken at its usual charges, or, if it has none, at growing charges of both signs, up to one that is too great for it, and beyond 4 only as far as its ions' full charges lead. Unpaired electrons are tried where one of those states has a level for them. A listed state needn't be the defect's stable one anywhere in the gap, and at a high charge may include carriers that the host traps beside it. The supercell has 48 atoms, and its images lie 10.0 Å apart. There, at one mean-value k-point, away from Γ, VASP relaxed 54 defect structures with PBEsol, and then, with r²SCAN, each defect's best at each charge that it held. A relaxation stops, often at its first step in the second functional, once it is predicted to gain under 4 meV more in the first or 8 meV in the second, and that gain is counted. One that runs out of steps may have up to 50 meV left. The size correction (after Kumagai and Oba) uses a static permittivity of 8.8.", "A limit is the Fermi level at which the first of these native defects costs nothing, and says nothing of whether a dopant dissolves or is shallow.", "The remaining notes are on the crystal's structure and ground state.", "The gap in r²SCAN is typically 20 to 30% too narrow, by our tests.", "With spin–orbit coupling a gap in r²SCAN is usually too narrow, so it needn't be nearer the real one than the gap without."], "caution": "Some of these results are doubtful; see the notes after them.", "structure": {"cell": {"a": 5.777}, "sites": [["Zn", "1a", 0, 0, 0], ["Be", "3c", 0, 0.5, 0.5], ["Te", "4e", 0.2595, 0.2595, 0.2595]], "relaxed_in": "r²SCAN", "starting_structure": "a calculated one, made by putting other elements into a structure from the Materials Project or the Crystallography Open Database and relaxing it with the learned potential PET-OMat"}, "values": {"host_band_gap_eV": 2.71, "p_type_limit_above_valence_band_eV": -0.77, "n_type_limit_below_conduction_band_eV": 0.82, "growth_for_these_limits": "the best for each doping"}, "ground_state": {"method": "r²SCAN", "program": "our DFT code", "energy_above_hull_meV_per_atom": 17, "magnetic_order": "none"}, "notes_on_the_results": {"notes": ["Aligned by the mean electrostatic potential, HSE06's valence-band top lies 0.28 eV below r²SCAN's, and its conduction-band bottom 0.18 eV above r²SCAN's, whose gap is 2.26 eV with the supercell's settings. These values leave out spin–orbit coupling, which narrows the ground state's gap by 0.28 eV. The chemical potentials are bounded by the crystal's competing phases, calculated in our DFT code with r²SCAN at 0 K. Any lower form of its own formula is ignored. These energies put the crystal 17 meV per atom above its competing phases of other formulas, which is within the functional's error, so it is taken as level with them, which narrows the chemical potentials' range or fixes them.", "p-type limit: −0.77 eV, counted from the valence-band top into the gap, and so inside the band. Only with the Fermi level there would interstitial Be (2+) and Te on Zn (3+, spin 1/2) cost nothing. This is with chemical potentials, counted from the elements at 0 K, of −1.07 eV for Zn, −0.87 eV for Be and −0.06 eV for Te, in equilibrium with solid BeTe from the Materials Project and solid ZnTe from the Materials Project.", "In that growth, with the Fermi level at the valence-band top, the formation energies, in the order in which the donors would pin it, are 1.55 eV for interstitial Be (2+), 2.32 eV for Te on Zn (3+, spin 1/2), 2.52 eV for Te on Be (3+, spin 1/2), 3.42 eV for Te on Zn (4+), 1.75 eV for Te on Be (2+), 1.76 eV for Te on Zn (2+), 1.89 eV for interstitial Zn (2+), 1.92 eV for the Te vacancy (2+), 5.31 eV for Be on Te (4+), 5.09 eV for Be on Te (3+, spin 1/2), 3.58 eV for Zn on Te (2+), 1.97 eV for Te on Be (+, spin 1/2), 2.16 eV for Te on Zn (+, spin 1/2), 4.71 eV for Be on Te (2+), 3.06 eV for interstitial Zn (+, spin 1/2), 3.13 eV for the Te vacancy (+, spin 1/2), 3.33 eV for interstitial Be (+, spin 1/2), 4.09 eV for Zn on Te (+, spin 1/2) and 5.34 eV for Be on Te (+, spin 1/2). Where a defect costs more at a greater charge, by these energies it never takes that charge with the Fermi level in the gap. Interstitial Be (2+) has 4 Te at 2.43 to 2.46 Å and 4 Be at 2.96 Å.", "n-type limit: 0.82 eV, counted from the conduction-band bottom into the gap. With the Fermi level there, the Be vacancy (2−) costs nothing. This is with chemical potentials, counted from the elements at 0 K, of −0.21 eV for Zn, 0.00 eV for Be and −0.93 eV for Te, in equilibrium with elemental Be, solid BeTe from the Materials Project and solid ZnTe from the Materials Project.", "In that growth, with the Fermi level at the conduction-band bottom, the formation energies, in the order in which the acceptors would pin it, are −1.63 eV for the Be vacancy (2−), −1.52 eV for the Zn vacancy (2−), 0.26 eV for the Be vacancy (−, spin 1/2), 0.36 eV for the Zn vacancy (−, spin 1/2), 1.53 eV for the Te vacancy (3−, spin 1/2), 1.52 eV for the Te vacancy (2−), 2.66 eV for Zn on Te (3−, spin 1/2), 3.75 eV for Zn on Te (4−), 3.78 eV for Be on Te (4−), 2.88 eV for Be on Te (3−, spin 1/2), 2.03 eV for Zn on Te (2−), 2.48 eV for Be on Te (2−), 3.72 eV for interstitial Te (2−), 2.11 eV for the Te vacancy (−, spin 1/2), 2.25 eV for Zn on Te (−, spin 1/2), 3.07 eV for Be on Te (−, spin 1/2) and 4.24 eV for interstitial Te (−, spin 1/2). Where a defect costs more at a greater charge, by these energies it never takes that charge with the Fermi level in the gap. Around the Be vacancy (2−), its 4 nearest Te (at first 2.47 Å away) move by under 0.05 Å on average.", "HSE06 often falls short in a gap this wide. DD-RSH-CAM, a hybrid whose exact exchange follows the crystal's screening in r²SCAN, puts the band edges 3.0 eV apart, by our DFT code and without spin–orbit coupling. With its edges in place of HSE06's, the same defects would give a p-type limit of −0.70 eV and an n-type limit of 1.03 eV. In our tests on four oxides and nitrides, published n-type limits lay within about 0.2 eV of DD-RSH-CAM's, and three p-type ones between the two hybrids'.", "Te on Be (4+), Zn on Te (4+) and Zn on Te (3+) are left out, since each doesn't hold that charge here, and takes electrons from the valence band or from distant atoms. Whether a defect holds a charge was tested only in PBEsol or r²SCAN, so a state that is left out might be held with the Fermi level between r²SCAN's band edge and HSE06's. The p-type limit lies beyond r²SCAN's own band edge, so such a state could pin the Fermi level sooner. Far inside a band, a charge state that wasn't calculated can form first. So may one that the defect doesn't hold at the band's edge. Such a limit can therefore be too hopeful, by up to about 1 eV."]}, "run_times": {"this_property": ["Our DFT code, r²SCAN single point (8 atoms, 54 k-points): 6 s on 4 vCPUs (AMD EPYC).", "Our DFT code, HSE06 single point (8 atoms, 54 k-points): 15 s on 16 vCPUs (AMD EPYC).", "Our DFT code, r²SCAN single point with band energies (8 atoms, 5×5×5 k-mesh, bands at 4 k-points): 8 s on 4 vCPUs (AMD EPYC).", "Our DFT code, r²SCAN DFPT Γ-point phonons, permittivity and Born charges with their ground state (8 atoms, 5×5×5 k-mesh, further k-points of its own for the field's response): 18 s on 16 vCPUs (AMD EPYC).", "pydefect, finite-size charge corrections, 90 runs: 1 to 3 s each on 4 vCPUs (AMD EPYC), summing to 3.3 min.", "Our DFT code, r²SCAN DFPT permittivity and Born charges with their ground state (8 atoms, 5×5×5 k-mesh, further k-points of its own for the field's response): 22 s on 4 vCPUs (AMD EPYC).", "Our DFT code, RPA@r²SCAN dielectric matrix at one q-point with its ground state (8 atoms, 4 k-points, 804 empty bands, 150 eV screening cutoff): 13 s on 16 vCPUs (AMD EPYC).", "Our DFT code, DD-RSH-CAM single point (8 atoms, 54 k-points): 21 s on 16 vCPUs (AMD EPYC).", "Its runs, timed or not, include those on the perfect crystal, and any on an element, but not those behind its hull of competing phases."]}}